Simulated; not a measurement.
{"formula": "BaZn2Sn2O7", "space_group": "I4/mmm", "property": "effective masses", "method": {"name": "r²SCAN without spin–orbit coupling or phonons, as the bare bands' conductivity masses, averaged over each edge's carriers at 300 K", "program": "The DFT code and BoltzTraP2 26.3.1", "known_error": "In our tests against HSE06 with spin–orbit coupling, r²SCAN's mean masses were 8% off for the electrons of 12 semiconductors and 13% off for the holes of nine, which were mostly too light."}, "notes": ["A carrier's mass is the harmonic mean over directions.", "The distance to the next band is the least at one k-point, among the states within 0.1 eV of the edge.", "Coordinates of k are in the reciprocal axes of the conventional cell.", "The remaining notes are on the crystal's structure and ground state.", "The gap of an oxide of Zn, Cd, In or tetravalent Sn in r²SCAN is often half the real one."], "values": {"electron_mass_mₑ": 0.27, "electron_masses_by_direction_mₑ": {"in the ab plane": 0.26, "along c": 0.3}, "electron_density_of_states_mass_mₑ": 0.26, "effective_density_of_conduction_states_at_300_K_per_cm3": 3.4e+18, "conduction_bottom_at": "Γ", "distance_to_the_next_conduction_band_eV": 2.42, "hole_mass_mₑ": 1.7, "hole_masses_by_direction_mₑ": {"in the ab plane": 1.1, "along c": 36}, "hole_density_of_states_mass_mₑ": 4.6, "effective_density_of_valence_states_at_300_K_per_cm3": 2.5e+20, "valence_top_at": "zone-boundary point k = (0.5, 0.5, 0)", "distance_to_the_next_valence_band_eV": 0.0}, "structure": {"cell": {"a": 4.156, "c": 17.29}, "sites": [["Ba", "2a", 0, 0, 0], ["Zn", "4d", 0, 0.5, 0.25], ["Sn", "4e", 0, 0, 0.3831], ["O", "2b", 0, 0, 0.5], ["O", "4e", 0, 0, 0.2649], ["O", "8g", 0, 0.5, 0.1212]], "relaxed_in": "r²SCAN", "starting_structure": "a calculated one from the Alexandria database"}, "ground_state": {"method": "r²SCAN", "program": "dft", "energy_above_hull_meV_per_atom": 75, "magnetic_order": "none"}, "run_times": {"this_property": ["r²SCAN single point with band energies, 3 runs (12 atoms, 64 k-points): from 6 s (bands at 1 k-point) to 15 s (bands at 58 k-points) on 4 vCPUs (AMD EPYC), summing to 33 s.", "r²SCAN single point with band energies, 4 runs (12 atoms, 64 k-points): from 9 s to 12 s (both of those: bands at 320 k-points) on 16 vCPUs (AMD EPYC), summing to 42 s.", "BoltzTraP2, band interpolation and Boltzmann transport (12 atoms, 7 bands, 392 irreducible k-points): 15 s on 4 vCPUs (Intel Xeon).", "Together these used 14 vCPU-minutes."]}}